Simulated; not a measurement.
{"formula": "Na2Eu(CO3)F3", "space_group": "Pbca", "property": "magnetic ordering temperature, exchange couplings and magnons", "method": {"name": "r²SCAN+U (U = 5.4 eV on Eu) linear response, with a classical Monte Carlo", "program": "The DFT code and UppASD 6.0.2", "known_error": "Our tests had too few crystals with such spins to give its error."}, "notes": ["These values belong to the calculated collinear order, which may well not be the real one, and another order would have others.", "The spins are turned slightly, with all the electrons free to relax, and the energy is mapped on E = −Σ J e·e over pairs of unit vectors, so a positive J favours parallel spins.", "The response is on a k-mesh of 30 points, with 812 empty bands and a smearing of 0.05 eV.", "The Curie–Weiss temperature is much rougher than an ordering temperature, and can have the wrong sign where couplings compete.", "With the same couplings, quantum spins S would have mean-field and Curie–Weiss temperatures (S + 1)/S times as large as these classical ones.", "The model leaves out the spins' dipolar energy, which matters where they order at a few kelvin.", "With a U the couplings and magnons may still be too strong. Classical spins order too low, which can hide that in the temperature.", "The remaining notes are on the crystal's structure and ground state.", "r²SCAN puts Eu's filled 4f levels too high, which narrows the gap of a compound of divalent Eu or closes it, and its volume can be 5% too small. It also binds trivalent Eu too weakly, by about 0.6 eV for each Eu atom beyond its usual error, in our test against measurement.", "Beside the open 4f shell of trivalent Ce, Eu or Yb, the gap in r²SCAN usually opens at the 4f levels, and was 4 to 8 times too narrow in our tests on five oxides.", "r²SCAN can choose the wrong magnetic order, or give one to a crystal that really has none."], "caution": "Some of these results are doubtful; see the notes after them.", "values": {"curie_temperature_K": null}, "structure": {"cell": {"a": 6.59, "b": 10.745, "c": 14.116}, "sites": [["Na", "8c", 0.0562, 0.0091, 0.1047], ["Na", "8c", 0.2475, 0.7187, 0.7556], ["Eu", "8c", -0.0036, 0.1851, 0.4837], ["C", "8c", -0.0013, 0.0175, 0.3218], ["O", "8c", 0.0104, 0.5612, 0.7557], ["O", "8c", 0.0431, 0.1332, 0.3115], ["O", "8c", 0.0646, 0.0145, 0.5939], ["F", "8c", 0.1553, 0.6214, 0.4812], ["F", "8c", 0.1891, 0.2164, 0.1036], ["F", "8c", 0.2028, 0.1609, 0.9172]], "relaxed_in": "r²SCAN", "starting_structure": "a measured one from the Crystallography Open Database"}, "ground_state": {"method": "r²SCAN", "program": "dft", "energy_above_hull_meV_per_atom": 0, "magnetic_order": "ferromagnetic", "kind_of_order_is_decided_in_this_method": false}, "notes_on_the_results": {"notes": ["None of the figures below is given as a value, since its Eu has the moment of the trivalent ion, whose real orbital moment cancels its spin, so that the real crystal may lack the model's spins on Eu.", "In this calculation it is an insulator. Its spins are Eu 6.00 μB, with what they induce around them.", "The chief couplings in meV, each with the first atom's number of such neighbours: Eu–Eu +0.08 (2 at 3.61 Å), +0.06 (1 at 4.01 Å).", "All of one atom's couplings add up to: Eu +0.22 meV. The model fades them out between 7 and 14 Å, and each sum is of the faded ones, though the chief couplings are given whole.", "In the model this order is stable against every small turn, so no spiral, canting or other order lies lower.", "In a classical Monte Carlo (UppASD) it orders at 0.33 K, against 0.84 K in mean field. In one direction its order has next to no stiffness, since its layers or chains are hardly coupled or since couplings cancel, and a lone layer or chain of such spins never quite orders. So the Monte Carlo's figure is only an estimate: the temperature at which the order spreads across the finite sample that was simulated, or across one of its layers. Whether and where the real crystal orders would depend on its anisotropy and on quantum fluctuations, which are left out. The Curie–Weiss temperature is +0.84 K for these classical spins.", "Magnons, by UppASD's linear spin-wave theory without anisotropy: their band is 0.14 meV wide, and the long waves' energy doesn't go as the square of their wavevector, so no stiffness is given for them.", "In our tests this response put near neighbours' couplings up to about 4 meV too far in favour of the order that it started from. With couplings as weak as these, that can decide whether the order is stable, and raise its temperature and its magnons' energies and speeds.", "The remaining notes are on the crystal's structure and ground state.", "Its Eu has a moment of about 6 μB, which marks it as trivalent, or nearly so. The real trivalent ion has no moment in its ground state, since its orbital moment, which is left out here, cancels its spin. r²SCAN also puts its one empty majority-spin 4f level at or just above the Fermi level, which closes any real gap or makes it far too narrow.", "The magnetic order is undecided, since the lowest states are too close to rank with confidence."]}, "run_times": {"this_property": ["r²SCAN+U single point (80 atoms, 16 k-points, spin-polarised, light settings): 65 s on 16 vCPUs (Intel Xeon).", "r²SCAN+U single point with exchange couplings (80 atoms, 30 k-points, spin-polarised): 65 min on 32 vCPUs (Intel Xeon).", "UppASD, classical Heisenberg Monte Carlo temperature scan with the model's ground state and spin waves (8 spins and 368 couplings per cell, supercells of some thousands of spins): 29 s on 16 vCPUs (Intel Xeon).", "Together these used 35 vCPU-hours."]}}